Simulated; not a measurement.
{"fragment": "Al(CH3CH(CH2)CH3)Br", "formula": "AlC4H9Br", "abbreviations": {"CH3CH(CH2)CH3": "isobutyl, C4H9"}, "face": "γ-TiAl(110)", "about": "Part of a network of reactions for the thermal atomic layer deposition of TiAl on itself. The slab was cut from the crystal at rev-vdW-DF2's lattice (a = 2.808, c = 4.064 Å), and is 8.4 Å thick, with its lowest 57% of atoms held and Al outermost. Its indices are those of the usual four-atom cell, whose a is √2 times that one. In rev-vdW-DF2 it had the lowest surface energy, by only 1 to 3%, of 8 endings of 5 low-index faces that aren't polar, each in its smallest cell, at chemical potentials midway between those of the film's equilibria with its two neighbouring solids. In rev-vdW-DF2's tests of this slab with Cl, CO and an adatom, a finer k-mesh than the energies' moved an energy of adsorption by up to 0.02 eV (1.3%), a wider cell (where the site was the same) by 0.02 eV (1.4%), and more held layers by 0.09 eV (6.0%), where the percentages are of those energies' mean size. The film is taken to be this form of the crystal, though it may grow in another, or be amorphous. The clean slab has no moment in rev-vdW-DF2, but r²SCAN+rVV10 has a magnetic state that is 5 meV an atom lower, which isn't used.", "method": "Plane-wave PAW DFT. rev-vdW-DF2 made the structures and vibrations, from starts that learned potentials proposed, and r²SCAN+rVV10, optB88-vdW and RPBE are single points on those structures. optB88-vdW is close kin to rev-vdW-DF2, so their agreement shows little, and RPBE has no dispersion, so it binds large fragments too weakly. A star marks what is adsorbed. Each fragment is alone in its cell on a clean face, where a film that grows is crowded and rough. Energies are electronic, with no zero-point energy unless they say so. The slab is Al48Ti36, with its lowest 48 atoms held, in a cell of 1.37 nm² by 27.5 Å, with a dipole correction. Its k-mesh is 2×2 shifted for structures and 3×3 for energies, which are extrapolated from a Gaussian smearing of 0.2 eV. Each energy had a search for lower electronic states. rev-vdW-DF2's also tested for a magnet, and the other methods have spin only where it found one. Free molecules and solids were relaxed in rev-vdW-DF2 too, in cells and meshes of their own, and each method has one cutoff for them and the slab. Atoms count as bonded within 1.22 times the sum of their covalent radii plus 0.1 Å, and hollows of different stacking aren't told apart. Wavenumbers are with the slab held still, so by the reduced mass the stretch of a bond to one of its atoms is too low, by up to about half where that atom is much the lighter.", "search": "The learned potential PET-MAD relaxed 112 starts, which were made by docking it at random sites. It then tried 96 changes to the lowest. Another learned potential relaxed 144 more starts. DFT relaxed 5 of the proposed structures.", "known_errors": ["Against 9 binding energies of H, O and small molecules on Ru, Rh and Ir, derived from measurements, the mean absolute error was 0.33 eV (29% of the mean size) in rev-vdW-DF2, 0.49 (43%) in r²SCAN+rVV10, 0.33 (29%) in optB88-vdW and 0.29 (25%) in RPBE. In rev-vdW-DF2, all of them were too strong. RPBE's error is mostly that of NH₃ and two alkanes, which it binds too weakly or not at all. In rev-vdW-DF2, 7 differences between them of over 0.2 eV (0.61 on average) were 25% off, and 100% had the right sign. So rev-vdW-DF2 missed our pass mark (0.2 eV and 25%, with differences under 50% off and 85% right in sign). Trends between faces are barely tested. No measured case had a halogen, a precursor or a large ligand, or was on Mo or a compound.", "In all 26 whole reactions that were checked against tabulated enthalpies (of metal halides, carbonyls and RuO₄), all four methods put the way from the gaseous precursor to the film too far uphill, by a mean 1.6 to 1.9 eV a molecule (47% to 57% of the mean size). Their spread doesn't show this error, and how it's shared among the steps is unknown.", "A random 75 early fragments were searched again, about three times as hard and from another seed. In rev-vdW-DF2 that found a state over 0.1 eV lower (3% of a mean formation energy) in 6 of them, by at most 0.8 eV. The larger ones among them had had about 50 to 65 starts on PET-MAD, where later ones have 112."], "first_starts_that_became_something_else_on_PET-MAD": {"Al(CH3CH(CH2)CH3)* + Br*": 5}, "formation_energy_eV": {"reaction": "Al(solid) + HBr(g) + 4 CH4(g) → Al(CH3CH(CH2)CH3)Br* + 4 H2(g)", "rev-vdW-DF2": -0.01, "r²SCAN+rVV10": 0.18, "optB88-vdW": -0.2, "RPBE": 1.38, "range": "1.58 eV, 357% of their mean size (0.38 eV without RPBE)", "signs": "differ"}, "in_rev-vdW-DF2": {"bonded": "Al to 4 Al and 1 Ti; Br to 1 Al", "bonds_to_the_slab_Å": {"Al1–Ti(s)": [2.67], "Al1–Al(s)": [2.85, 2.9, 2.91, 2.94], "Br2–Al(s)": [2.53]}, "own_bonds_Å": {"Al1–Br2": 2.62, "Al1–C3": 2.0, "C3–C6": 1.54, "C6–C8": 1.53, "C6–C12": 1.53}, "bader_charge_e": -0.6, "bader_charges_e": {"Al1": 0.96, "Br2": -0.82, "C3": -0.67, "C6": 0.07, "C8": 0.02, "C12": 0.02}, "work_function_eV": {"clean": 4.29, "with_it": 4.41}, "d_band_centre_of_the_bonded_atoms_when_clean_eV": 1.13, "largest_move_of_a_slab_atom_Å": 0.19, "poses_and_their_eV_above_it_on_the_structures_mesh": [["Al to 4 Al and 1 Ti; Br to 1 Al", 0.0], ["Al to 4 Al and 1 Ti; Br to 1 Al", 0.03]], "structure_Å": "Al1 0.00 0.00 1.40; Br2 -1.73 1.53 2.64; C3 0.76 -0.95 2.98; H4 0.61 -0.34 3.89; H5 1.86 -1.01 2.85; C6 0.20 -2.37 3.20; H7 0.21 -2.90 2.22; C8 1.07 -3.18 4.16; H9 1.10 -2.69 5.16; H10 2.10 -3.25 3.79; H11 0.68 -4.20 4.30; C12 -1.25 -2.33 3.68; H13 -1.33 -1.81 4.65; H14 -1.91 -1.78 2.97; H15 -1.66 -3.34 3.80; Ti(s) -0.02 0.11 -1.27; Al(s) -2.09 -1.31 -0.02; Al(s) 2.17 -1.28 -0.05; Al(s) -2.12 1.53 0.14; Al(s) 2.12 1.49 0.00"}, "run_times": ["a search for a fragment's poses with the learned potential PET-MAD (99 atoms): 1,692 s on 16 vCPUs (Intel Xeon).", "relaxations with a learned potential, and not DFT (99 atoms): 22 s on one shared H100.", "rev-vdW-DF2 relaxation of a slab, 6 runs (84 to 99 atoms): 24 to 291 s each on 16 vCPUs (AMD EPYC, Intel Xeon).", "rev-vdW-DF2 single point on a slab, with a search for lower electronic states, 3 runs (84 to 99 atoms): 22 to 315 s each on 16 vCPUs (AMD EPYC).", "r²SCAN+rVV10 single point on a slab, with a search for lower electronic states, 2 runs (84 to 99 atoms): 122 to 177 s each on 16 vCPUs (AMD EPYC).", "optB88-vdW single point on a slab, with a search for lower electronic states, 2 runs (84 to 99 atoms): 37 to 62 s each on 16 vCPUs (AMD EPYC).", "RPBE single point on a slab, with a search for lower electronic states, 2 runs (84 to 99 atoms): 27 to 100 s each on 16 vCPUs (AMD EPYC, Intel Xeon).", "rev-vdW-DF2 force constants of an adsorbate by finite differences in the DFT code, 3 runs (99 atoms): 437 to 1,032 s each on 16 vCPUs (AMD EPYC, Intel Xeon)."]}